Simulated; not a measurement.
{"formula": "Sr16Fe16O43", "space_group": "P-1", "property": "relaxed structure and formation energy", "method": {"name": "r²SCAN+U (U = 2.5 eV on Fe)", "program": "dft", "known_error": "On oxides and halides with a U in our tests, it missed measured formation enthalpies by 0.03 eV per atom and volumes by 1% on average. Its competing phases and elements may have used any of our builds. Put on one zero, their energies agreed within 0.13 meV per atom in nine of ten, but about one magnetic run in fifty ended in another state."}, "notes": ["A learned potential took the relaxation's first steps, and DFT finished it. No distortion of lower symmetry was looked for, except any that an order of spins or orbitals brings, so the crystal may be unstable against one.", "The hull is built from a list of measured and predicted phases of these elements, in the same method. Most of those were relaxed by a learned potential and then loosely by DFT, which in a few left the potential's cell as it was.", "The energies of the metals with a U, and of O₂, F₂ and Cl₂, each have a shift that is fitted to measured formation enthalpies.", "The states at the Fermi level are averaged over about 0.1 eV.", "A label such as Sr1 counts that element's sites, in the structure's order.", "The formation energy is relative to fcc Sr (ferromagnetic in r²SCAN, unlike the real metal; the moments lower that metal by about 8 meV per Sr atom), Fe's fitted energy and O₂'s fitted energy.", "r²SCAN+U can choose the wrong magnetic order, or give one to a crystal that really has none."], "caution": "Some of these results are doubtful; see the notes after them.", "structure": {"cell": {"a": 5.495, "b": 5.515, "c": 35.896, "alpha": 86.66, "beta": 86.51, "gamma": 60.3}, "sites": [["Sr", "1a", 0, 0, 0], ["Sr", "1h", 0.5, 0.5, 0.5], ["Sr", "2i", 0.0621, 0.0404, 0.8121], ["Sr", "2i", 0.1015, 0.1413, 0.6239], ["Sr", "2i", 0.2006, 0.1697, 0.4358], ["Sr", "2i", 0.2442, 0.2575, 0.2485], ["Sr", "2i", 0.322, 0.3096, 0.0591], ["Sr", "2i", 0.3649, 0.3658, 0.8755], ["Sr", "2i", 0.4284, 0.4474, 0.687], ["Fe", "2i", 0.0367, 0.0013, 0.9093], ["Fe", "2i", 0.0629, 0.1076, 0.7222], ["Fe", "2i", 0.166, 0.1351, 0.5339], ["Fe", "2i", 0.2043, 0.2225, 0.3458], ["Fe", "2i", 0.3009, 0.2644, 0.1584], ["Fe", "2i", 0.3396, 0.345, 0.9678], ["Fe", "2i", 0.4023, 0.3959, 0.7804], ["Fe", "2i", 0.456, 0.4777, 0.5929], ["O", "1b", 0, 0, 0.5], ["O", "1c", 0, 0.5, 0], ["O", "1d", 0.5, 0, 0], ["O", "1e", 0.5, 0.5, 0], ["O", "1f", 0.5, 0, 0.5], ["O", "2i", 0.0429, 0.5338, 0.8141], ["O", "2i", 0.0854, 0.5341, 0.3119], ["O", "2i", 0.0679, 0.0526, 0.3137], ["O", "2i", 0.1216, 0.1395, 0.127], ["O", "2i", 0.1104, 0.6145, 0.6223], ["O", "2i", 0.1542, 0.2221, 0.9338], ["O", "2i", 0.18, 0.6935, 0.9404], ["O", "2i", 0.1892, 0.6666, 0.4387], ["O", "2i", 0.2404, 0.7277, 0.2455], ["O", "2i", 0.2503, 0.7524, 0.7502], ["O", "2i", 0.2799, 0.3667, 0.5546], ["O", "2i", 0.3063, 0.2154, 0.7406], ["O", "2i", 0.3299, 0.7913, 0.0671], ["O", "2i", 0.3205, 0.8319, 0.5665], ["O", "2i", 0.3794, 0.8761, 0.8757], ["O", "2i", 0.3937, 0.8757, 0.3731], ["O", "2i", 0.4277, 0.3335, 0.3668], ["O", "2i", 0.4244, 0.4835, 0.1777], ["O", "2i", 0.4561, 0.9531, 0.1909]], "relaxed_in": "r²SCAN+U (U = 2.5 eV on Fe)", "before_relaxation": {"source": "a calculated one from the Materials Project", "space_group": "P-1", "cell": {"a": 5.57, "b": 5.588, "c": 36.331, "alpha": 86.22, "beta": 86.02, "gamma": 60.12}, "sites": [["Sr", "1a", 0, 0, 0], ["Sr", "1h", 0.5, 0.5, 0.5], ["Sr", "2i", 0.0688, 0.0522, 0.8108], ["Sr", "2i", 0.1157, 0.1318, 0.6231], ["Sr", "2i", 0.1943, 0.178, 0.4355], ["Sr", "2i", 0.2407, 0.2574, 0.248], ["Sr", "2i", 0.3163, 0.3102, 0.0584], ["Sr", "2i", 0.3735, 0.3742, 0.8756], ["Sr", "2i", 0.4376, 0.4369, 0.6875], ["Fe", "2i", 0.0439, 0.0037, 0.9087], ["Fe", "2i", 0.0643, 0.109, 0.7212], ["Fe", "2i", 0.1732, 0.1254, 0.5338], ["Fe", "2i", 0.1894, 0.2349, 0.3462], ["Fe", "2i", 0.2988, 0.25, 0.1585], ["Fe", "2i", 0.3422, 0.3449, 0.9684], ["Fe", "2i", 0.4058, 0.4067, 0.7812], ["Fe", "2i", 0.4681, 0.4688, 0.5939], ["O", "1b", 0, 0, 0.5], ["O", "1c", 0, 0.5, 0], ["O", "1d", 0.5, 0, 0], ["O", "1e", 0.5, 0.5, 0], ["O", "1f", 0.5, 0, 0.5], ["O", "2i", 0.0594, 0.545, 0.8126], ["O", "2i", 0.0611, 0.5644, 0.3127], ["O", "2i", 0.0635, 0.0629, 0.3123], ["O", "2i", 0.1176, 0.1308, 0.1263], ["O", "2i", 0.1202, 0.6112, 0.6218], ["O", "2i", 0.1651, 0.2194, 0.9334], ["O", "2i", 0.1844, 0.6933, 0.94], ["O", "2i", 0.1858, 0.6725, 0.4381], ["O", "2i", 0.2462, 0.7335, 0.2468], ["O", "2i", 0.2655, 0.7508, 0.7494], ["O", "2i", 0.2882, 0.3543, 0.5558], ["O", "2i", 0.2921, 0.2254, 0.7431], ["O", "2i", 0.3178, 0.7868, 0.0674], ["O", "2i", 0.3283, 0.817, 0.5656], ["O", "2i", 0.3706, 0.8862, 0.8753], ["O", "2i", 0.3909, 0.8764, 0.3743], ["O", "2i", 0.4165, 0.3511, 0.3682], ["O", "2i", 0.4169, 0.4768, 0.1801], ["O", "2i", 0.4523, 0.9426, 0.1908]]}}, "values": {"formation_energy_eV_per_atom": -2.309, "energy_above_hull_meV_per_atom": 41, "band_gap_eV": 0.0, "states_at_fermi_level_per_eV_per_atom": 0.02, "unenhanced_sommerfeld_coefficient_mJ_per_K2_per_mol_of_atoms": 0.05, "density_g_per_cm3": 5.26, "volume_Å3_per_atom": 12.57, "magnetic_order": "ferrimagnetic", "kind_of_order_is_decided_in_this_method": true, "net_moment_μB_per_formula_unit": 16.45, "dimensions_of_bonding": 3, "is_polar": false, "nearest_neighbours_Å": {"Fe–O": 1.82, "Sr–O": 2.48}, "neighbours": {"Sr1": "12 O at 2.63 to 2.92 Å [SrO₁₂ cuboctahedron]", "Sr2, Sr8 and Sr9": "10 O at 2.48 to 2.94 Å", "Sr3, Sr4, Sr5, Sr6 and Sr7": "11 O at 2.57 to 3.15 Å", "Fe1, Fe2 and Fe3": "5 O at 1.82 to 2.08 Å [FeO₅ square pyramid]", "Fe4 and Fe5": "5 O at 1.83 to 1.92 Å [FeO₅ square pyramid]", "Fe6": "6 O at 1.91 to 1.99 Å [FeO₆ octahedron, angles 87 to 96°]", "Fe7 and Fe8": "6 O at 1.92 to 2.13 Å [FeO₆ octahedron, uneven bonds, angles 84 to 99°]", "O1, O2, O3, O4, O5, O6, O7, O8, O9, O10, O11, O12, O13, O15, O16, O18, O19, O20, O21 and O24": "2 Fe at 1.82 to 2.08 Å (155 to 180° apart) and 4 Sr at 2.50 to 3.04 Å", "O14 and O17": "2 Fe at 1.83 to 2.02 Å (150 to 164° apart) and 4 Sr (2 at 2.49 to 2.59 and 2 at 2.94 to 3.15 Å)", "O22 and O23": "2 Fe (1 at 1.83 and 1 at 2.13 Å) (154 to 156° apart) and 4 Sr at 2.48 to 3.09 Å"}, "shortest_distances_of_other_pairs_Å": {"Sr–Fe": 3.23, "Fe–Fe": 3.72, "Sr–Sr": 3.72}, "lowest_mixture_of_other_formulas": [{"formula": "Sr4Fe4O11", "space_group": "Cmmm", "share_of_atoms": 0.76, "formation_energy_eV_per_atom": -2.33, "structure_is_from": "the Materials Project"}, {"formula": "Sr2Fe2O5", "space_group": "Ima2", "share_of_atoms": 0.24, "formation_energy_eV_per_atom": -2.415}], "energy_above_that_mixture_meV_per_atom": 41}, "notes_on_the_results": {"notes": ["Through its 10 to 12 O, each Sr shares faces with 6 Sr and 4 to 8 Fe, edges with 0 to 4 Fe, and corners with 10 to 12 Sr. Through its 5 to 6 O, each Fe shares faces with 4 to 8 Sr, edges with 0 to 4 Sr, and corners with 5 to 6 Fe (Fe–O–Fe 150 to 180°).", "No other structure of this formula was found to lie lower.", "Occupations of the d shells' natural orbitals, out of 1 for each spin, with U = 2.5 eV on Fe: Fe1, majority 1.00 × 2, 0.99, 0.98, 0.94 and minority 0.28 × 2, 0.15 × 2, 0.13; Fe2, majority 1.00 × 2, 0.99, 0.98, 0.94 and minority 0.29, 0.28, 0.17, 0.13 × 2; Fe3, majority 1.00 × 2, 0.99, 0.98, 0.89 and minority 0.31, 0.30, 0.17, 0.14, 0.13; Fe4, majority 1.00 × 2, 0.99, 0.98, 0.76 and minority 0.35, 0.32, 0.18, 0.16 × 2. Other sites are left out.", "The electrons with a U may settle in several states, and this is the lowest that a search found in this cell.", "Its Fermi level lies about 1.0 eV below a gap of about 0.4 eV, with 6 holes between them for every 75 atoms.", "The crystal comes out as a metal with its U, which suits insulators: a U favours moments, and an order of charges or orbitals that would open a gap can be missed."]}, "run_times": {"relaxation_and_ground_state": ["The learned potential PET-OMat, first guess at the structure, which DFT may not use (75 atoms): 15 s on 4 vCPUs (AMD EPYC).", "r²SCAN+U single point, 38 runs (spin-polarised): from 43 s (75 atoms, 16 k-points, light settings) to 8.1 min (75 atoms, 108 k-points) on 16 vCPUs, summing to 1.9 h.", "r²SCAN+U single point, 2 runs (75 atoms): 2.3 min (16 k-points, spin-polarised) and 8.3 min (36 k-points, light settings) on 4 vCPUs.", "r²SCAN+U single point, 12 runs (spin-polarised): from 4 s (75 atoms, 16 k-points, light settings) to 20 s (150 atoms, 81 k-points) on one H100 GPU, summing to 1.7 min.", "r²SCAN+U search for the lowest filling of the orbitals (75 atoms, 9 k-points, spin-polarised, light settings): 52 s on one H100 GPU.", "r²SCAN+U search for the lowest filling of the orbitals (75 atoms, 9 k-points, spin-polarised, light settings): 90 s on 16 vCPUs (Intel Xeon).", "r²SCAN+U relaxation, 6 runs (75 atoms, 49 k-points, spin-polarised): from 4.7 min (6 steps) to 25 min (15 steps) on 16 vCPUs, summing to 81 min.", "r²SCAN+U relaxation (150 atoms, 49 k-points, spin-polarised, 11 steps): 43 s on one H100 GPU.", "r²SCAN+U single point, 20 runs (spin-polarised): from 69 s (75 atoms, 16 k-points, light settings) to 15 min (75 atoms, 162 k-points) on 16 vCPUs, summing to 77 min.", "r²SCAN+U relaxation (75 atoms, 49 k-points, spin-polarised, 14 steps): 6.0 min on 16 vCPUs (AMD EPYC).", "r²SCAN+U single point with band energies (75 atoms, 108 k-points, bands at 146 k-points, spin-polarised): 14 min on 16 vCPUs (Intel Xeon).", "Together these used 78 vCPU-hours and 3.2 min of an H100."]}}